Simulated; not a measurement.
{"formula": "LiSnCl3", "space_group": "R3c", "property": "Mössbauer parameters", "of": {"nucleus": "119Sn"}, "method": {"name": "r²SCAN+rVV10", "program": "dft", "known_error": "In our tests its isomer shifts missed 27 measured ones by 0.12 mm/s on average, and its splittings were typically a quarter off, and too large for tin(II)."}, "notes": ["The parameters are for atoms at rest. Velocities are for the γ ray of 23.87 keV. The splitting has the sign of eQVzz, for the excited level's tabulated quadrupole moment Q of −132 mb (Stone, IAEA, INDC(NDS)-0833, 2021).", "The isomer shift is against CaSnO₃ or SnO₂, from the density at the nucleus by a straight line that is fitted to the measured shifts of 27 sites. How well it ranks similar crystals hasn't been tested.", "Spin–orbit coupling is left out, which can move the gradients at and beside Sn. In our tests it moved some heavy elements' by next to nothing, and Bi's in Bi₂Se₃ by over half.", "The remaining notes are on the crystal's structure and ground state.", "The gap of a halide in r²SCAN+rVV10 is typically 25 to 35% too narrow, by our tests."], "values": {"sites": {"Sn": {"isomer_shift_mm_per_s": 3.9, "quadrupole_splitting_mm_per_s": 1.04, "Vzz_1e21_V_per_m2": -12.5, "asymmetry": 0, "Vzz_axis": "along c"}}}, "structure": {"cell": {"a": 6.91, "c": 17.615}, "sites": [["Li", "6a", 0, 0, 0], ["Sn", "6a", 0, 0, 0.1951], ["Cl", "18b", 0.0125, 0.4348, 0.2636]], "relaxed_in": "r²SCAN+rVV10", "starting_structure": "a calculated one from the Materials Project"}, "ground_state": {"method": "r²SCAN+rVV10", "program": "dft", "energy_above_hull_meV_per_atom": 19, "magnetic_order": "none"}, "notes_on_the_results": {"notes": ["By Löwdin's projections, Sn's valence shell holds 1.89 s and 1.37 p electrons, of which the p orbital along the axis of Vzz holds 0.55 electrons, and the two across it 0.41 each on average. These counts move charge from anions to cations, so they compare only between sites with like neighbours, and to about 0.03 electron. In our tests an imbalance of under 0.2 electron followed the gradient poorly. In a few test crystals an s electron was worth about +3.6 mm/s of shift, and a p electron −0.4."]}, "run_times": {"this_property": ["r²SCAN+rVV10 single point with electric field gradients (10 atoms, 196 k-points): 28 s on 4 vCPUs (Intel Xeon).", "r²SCAN+rVV10 single point (10 atoms, 196 k-points): 34 s on 4 vCPUs (Intel Xeon).", "Together these used 4.1 vCPU-minutes."]}}